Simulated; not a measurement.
{"formula": "PdCuZn3", "space_group": "Pnma", "property": "relaxed structure and formation energy", "method": {"name": "r²SCAN", "program": "dft", "known_error": "On alloys and other crystals with few anions or none in our tests, it missed measured formation enthalpies by 0.05 eV per atom and volumes by 1.5% on average. Its competing phases and elements may have used any of our builds. Put on one zero, their energies agreed within 0.13 meV per atom in nine of ten, but about one magnetic run in fifty ended in another state."}, "notes": ["A learned potential took the relaxation's first steps, and DFT finished it. No distortion of lower symmetry was looked for, except any that an order of spins or orbitals brings, so the crystal may be unstable against one.", "The hull is built from a list of measured and predicted phases of these elements, in the same method. Most of those were relaxed by a learned potential and then loosely by DFT, which in a few left the potential's cell as it was.", "In our tests the cohesive energies of 22 transition metals missed by 0.4 eV per atom on average, and a compound carries its elements' errors in proportion.", "The states at the Fermi level are averaged over about 0.1 eV.", "A label such as Zn1 counts that element's sites, in the structure's order.", "The formation energy is relative to fcc Pd (ferromagnetic in r²SCAN, unlike the real metal; the moments lower that metal by about 10 meV per Pd atom), fcc Cu and hcp Zn.", "Our list of phases has no other structure of this formula, so none was compared."], "structure": {"cell": {"a": 5.276, "b": 3.837, "c": 13.22}, "sites": [["Pd", "4c", 0.0764, 0.25, 0.1552], ["Cu", "4c", 0.1383, 0.25, 0.5461], ["Zn", "4c", 0.0772, 0.25, 0.3576], ["Zn", "4c", 0.141, 0.25, 0.9543], ["Zn", "4c", 0.1691, 0.25, 0.7458]], "relaxed_in": "r²SCAN", "before_relaxation": {"source": "a calculated one from the Alexandria database", "space_group": "Pnma", "cell": {"a": 5.307, "b": 3.931, "c": 13.414}, "sites": [["Pd", "4c", 0.0727, 0.25, 0.1559], ["Cu", "4c", 0.1411, 0.25, 0.5459], ["Zn", "4c", 0.0736, 0.25, 0.3579], ["Zn", "4c", 0.1414, 0.25, 0.9545], ["Zn", "4c", 0.1721, 0.25, 0.7452]]}}, "values": {"formation_energy_eV_per_atom": -0.301, "energy_above_hull_meV_per_atom": 15, "cohesive_energy_eV_per_atom": 2.78, "band_gap_eV": 0.0, "states_at_fermi_level_per_eV_per_atom": 0.26, "unenhanced_sommerfeld_coefficient_mJ_per_K2_per_mol_of_atoms": 0.62, "density_g_per_cm3": 9.09, "volume_Å3_per_atom": 13.38, "magnetic_order": "none", "dimensions_of_bonding": 3, "is_polar": false, "nearest_neighbours_Å": {"Cu–Zn": 2.51, "Pd–Zn": 2.63}, "neighbours": {"Pd": "10 Zn at 2.63 to 2.68 Å and 2 Cu at 2.83 Å [cuboctahedron]", "Cu": "8 Zn at 2.51 to 2.65 Å, 2 Cu at 2.70 Å and 2 Pd at 2.83 Å [cuboctahedron]", "Zn1": "3 Cu (1 at 2.51 and 2 at 2.57 Å), 3 Pd (1 at 2.64, 1 at 2.65 and 1 at 2.68 Å) and 6 Zn (2 at 2.69, 2 at 2.74 and 2 at 2.77 Å) [cuboctahedron]", "Zn2": "4 Cu (2 at 2.55, 1 at 2.62 and 1 at 2.65 Å), 3 Pd (2 at 2.66 and 1 at 2.68 Å) and 5 Zn (2 at 2.71, 2 at 2.74 and 1 at 2.76 Å) [cuboctahedron]", "Zn3": "4 Pd (2 at 2.63 and 2 at 2.66 Å), 7 Zn at 2.64 to 2.77 Å and 1 Cu at 2.65 Å [cuboctahedron]"}, "shortest_distances_of_other_pairs_Å": {"Pd–Pd": 3.64}, "lowest_mixture_of_other_formulas": [{"formula": "Cu5Zn8", "space_group": "I-43m", "share_of_atoms": 0.52, "formation_energy_eV_per_atom": -0.126, "structure_is_from": "the Materials Project"}, {"formula": "PdZn", "space_group": "P4/mmm", "share_of_atoms": 0.32, "formation_energy_eV_per_atom": -0.596, "structure_is_from": "the Materials Project"}, {"formula": "PdZn3", "space_group": "I4/mmm", "share_of_atoms": 0.16, "formation_energy_eV_per_atom": -0.376, "structure_is_from": "the Materials Project"}], "energy_above_that_mixture_meV_per_atom": 15}, "notes_on_the_results": {"notes": ["The relaxed crystal is itself among the listed phases, one from Alexandria.", "No lower state came from starting with parallel spins."]}, "run_times": {"relaxation_and_ground_state": ["The learned potential PET-MAD, first guess at the structure, which DFT may not use (20 atoms): 15 s on 4 vCPUs (Intel Xeon).", "r²SCAN single point, 3 runs (20 atoms): from 26 s (40 k-points, spin-polarised) to 2.7 min (120 k-points, spin-polarised, light settings) on 4 vCPUs, summing to 3.5 min.", "r²SCAN single point, 2 runs (20 atoms): 22 s (120 k-points, spin-polarised, light settings) and 24 s (360 k-points) on 16 vCPUs (Intel Xeon).", "r²SCAN relaxation (20 atoms, 140 k-points, 7 steps): 85 s on 4 vCPUs (Intel Xeon 6975P-C).", "r²SCAN relaxation (20 atoms, 360 k-points, 4 steps): 19 s on 16 vCPUs (AMD EPYC).", "r²SCAN single point with band energies (20 atoms, 160 k-points, bands at 168 k-points): 3 s on one H100 GPU.", "Together these used 38 vCPU-minutes and 3 s of an H100."]}}